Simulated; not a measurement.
{"formula": "Fe3V5O16", "space_group": "P2", "property": "orbital make-up of the electronic states", "method": {"name": "r²SCAN+U (U = 2.5 eV on Fe and 1 eV on V), with Löwdin's projections of the states", "program": "our DFT code", "known_error": "In our tests on eleven compounds of Cr to Ni, VASP's U, which acts on other orbitals than our DFT code's, gave the d states 1 to 9 points more of the valence edge, in one made the lowest empty state another band's, and moved the d states' centre up by up to 0.4 eV and the anion's p down by up to 0.6 in the five where those were compared, while another choice of orbitals often changes a share by 10 to 60% of itself."}, "notes": ["Our DFT code projects the states on free atoms' orbitals, made orthogonal by Löwdin's method, and our own script averages over energy, so counts and shares are approximate.", "A shell's centre is the mean energy of the middle 80% of its filled states, over all its element's atoms, and its marks are the means around their 10% and 90% points. Its count includes its share of the bonds, so a formally empty shell has one too.", "What a shell has below the lowest energy that is counted, as in the 2s bands of N, O and F, is left out, so its count can be short.", "Energies are from the Fermi level, and states are counted down to −12 eV. A shell may have gaps between its marks, so its centre is a mean and needn't be a level. Weight in a distant band can pull a mark far out, and the centre too.", "The U lowers the filled states of the shell that it acts on and raises the empty ones, so these figures depend on its size.", "Densities of states are of both spins, and are converged to about 5%, except beside narrow peaks and in dips. Those at the Fermi level are averaged over about 0.1 eV, so beside a steep edge they take in its tail.", "The rest of the states lies in shells that aren't named, such as most elements' outer s, or in no orbital, as between the atoms. Most metals' empty p shells aren't projected on, so their neighbours' counts and shares take in part of that weight.", "The remaining notes are on the crystal's structure and ground state.", "r²SCAN+U can choose the wrong magnetic order, or give one to a crystal that really has none."], "caution": "The crystal's structure or ground state is in some doubt; see the notes after the results.", "structure": {"cell": {"a": 4.483, "b": 10.978, "c": 4.831, "beta": 90.35}, "sites": [["Fe", "1a", 0, 0, 0], ["Fe", "1b", 0, 0.3261, 0.5], ["Fe", "1c", 0.5, 0.7475, 0], ["V", "1a", 0, 0.5004, 0], ["V", "1b", 0, 0.8203, 0.5], ["V", "1c", 0.5, 0.252, 0], ["V", "1d", 0.5, 0.0745, 0.5], ["V", "1d", 0.5, 0.5738, 0.5], ["O", "2e", 0.2127, 0.8547, 0.8145], ["O", "2e", 0.2294, 0.4789, 0.3369], ["O", "2e", 0.2396, 0.3524, 0.8493], ["O", "2e", 0.2455, 0.9753, 0.3448], ["O", "2e", 0.2602, 0.7246, 0.3481], ["O", "2e", 0.2706, 0.5971, 0.8358], ["O", "2e", 0.2807, 0.2209, 0.3137], ["O", "2e", 0.2801, 0.1088, 0.8131]], "relaxed_in": "r²SCAN+U (U = 2.5 eV on Fe and 1 eV on V)", "starting_structure": "a calculated one from the Alexandria database"}, "values": {"filled_shells": {"Fe 3d": {"electrons_per_atom": 5.6, "centre_eV": -7.29, "lower_mark_eV": -8.4, "upper_mark_eV": -3.4}, "V 3d": {"electrons_per_atom": 2.9, "centre_eV": -4.89, "lower_mark_eV": -7.0, "upper_mark_eV": -1.5}, "O 2p": {"electrons_per_atom": 4.9, "centre_eV": -4.45, "lower_mark_eV": -7.0, "upper_mark_eV": -2.3}}, "states_at_the_fermi_level_per_eV_per_atom": 0.011, "mean_states_per_eV_per_atom_in_ranges_from_the_fermi_level": {"−1.5 to 0 eV": 0.056, "−0.3 to 0 eV": 0.027, "0 to 0.3 eV": 0.084, "0 to 1.5 eV": 0.7}, "shares_at_the_fermi_level_percent": {"V 3d": 66, "O 2p": 24, "Fe 3d": 9, "the rest": 2}, "states_at_the_fermi_level_per_eV_per_atom_of_its_element": {"Fe 3d": 0.008, "V 3d": 0.036, "O 2p": 0.004}}, "ground_state": {"method": "r²SCAN+U", "program": "our DFT code", "energy_above_hull_meV_per_atom": 34, "magnetic_order": "ferrimagnetic"}, "notes_on_the_results": {"notes": ["Within 1.5 eV of the Fermi level the density of states, per eV and atom and averaged over about 0.1 eV, is highest (1.10) at +1.20 eV. Unaveraged, it is under 0.002, as in a gap or a very light band, from about −1.57 to −0.97 eV.", "The remaining notes are on the crystal's structure and ground state.", "The electrons with a U may settle in several states, and this is the lowest that a search found in this cell.", "The crystal comes out as a metal with its U, which suits insulators: a U favours moments, and an order of charges or orbitals that would open a gap can be missed."]}, "run_times": {"this_property": ["Our DFT code, r²SCAN+U single point with density of states (24 atoms, 256 k-points, 1,260-point k-mesh for the density of states, spin-polarised): 6.8 min on 16 vCPUs (AMD EPYC)."]}}